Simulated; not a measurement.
{"material": "Al(111) on W₂C(111) (ζ-Fe₂N structure)", "family": "metal films on ceramics with which they would react", "design": {"metal": "Al(111)", "substrate": "W2C(111)"}, "interface": "Al(111) on W₂C(111) (ζ-Fe₂N structure)", "metal_structure": "fcc", "model": "A clean film on a clean face, at 0 K. It is strained to a common cell with at least six of its atoms to a layer, and never to a smaller one or a multiple of that, even where the two lattices match, so it usually meets the face at many different sites. The work of adhesion is the work to part them, or twice the metal's surface energy if that is less. The contact angle follows from it by the Young–Dupré equation.", "method": "r²SCAN+rVV10 with PAW at 450 eV, in the DFT code. The learned potential PET-MAD searched for the face's reconstruction and the film's placing, and DFT relaxed the lowest that it found, with the ceramic's lower half held and the film's outer layers rigid. There is no dipole correction. Each material's crystal and surface energy, and an insulator's band edges, were calculated once beforehand, and aren't among this design's timed runs.", "check_against_measurements": {"summary": "This method failed its check. On 45 pairs that would react, changes in the work of adhesion were 1.3 J/m² from those of liquid drops, mostly read at second hand, where 0.45 was allowed and predicting none gives 0.94. Under half of the large changes had the right sign. The drops' works were divided by 0.78, for temperature. A real drop lies on the products of its reaction, while this film lies on the unreacted crystal. The angle was not scored, and the height and any barrier are unchecked.", "properties": {}}, "known_limit": "The work to part is the strained film's, while the metal's surface energy is the unstrained one. The contact angle, the cap on the work of adhesion and any interface energy therefore mix the two, and may be biased where the strain changes the film's area by over 5%, as it does in this cell. The size of that bias wasn't calculated.", "caution": "Some of these results are doubtful; see the notes after them.", "work_of_adhesion_J_per_m2": 2.06, "work_to_part_J_per_m2": 3.18, "work_to_part_before_sides_relax_J_per_m2": 4.76, "work_to_part_by_PET_MAD_J_per_m2": 3.02, "given_back_as_sides_relax_J_per_m2": {"film": 0.95, "ceramic": 0.63}, "contact_angle_degrees": 0, "metal_surface_energy_J_per_m2": 1.03, "ceramic_surface_energy_mean_of_both_faces_J_per_m2": 3.06, "first_layer_above_highest_ceramic_atom_angstrom": 1.34, "first_layer_to_nearest_ceramic_atom": {"Al–W": {"least_angstrom": 2.6, "mean_angstrom": 2.75, "film_atoms": 15, "film_atoms_near_the_least": 15, "near_means_within_angstrom": 0.35}, "Al–C": {"least_angstrom": 2.05, "mean_angstrom": 2.98, "film_atoms": 15, "film_atoms_near_the_least": 6, "near_means_within_angstrom": 0.35}}, "in_the_top_angstrom_of_a_cell_of_the_bare_face": "3 W and 3 C", "area_angstrom2": 98.1, "film_principal_strains": [0.0063, -0.0567], "angle_as_laid_between_film_shortest_in_plane_bond_and_face_shortest_repeat_degrees": 0.0, "k_mesh": [3, 2, 1], "crystals": ["W₂C is indexed in Pbcn, with a = 4.710 Å, b = 6.064 Å, c = 5.195 Å, as DFT relaxed it. It started from the Materials Project's entry mp-2034, which PET-MAD relaxed first."], "structure_relaxed_by_PET_MAD": {"cell_angstrom": [[3.849, 6.997, 0.0], [-10.176, 6.997, 0.0], [0.0, 0.0, 28.33]], "elements": ["W", "W", "W", "W", "C", "C", "C", "C", "W", "W", "W", "W", "C", "C", "C", "C", "W", "W", "W", "W", "W", "W", "W", "W", "W", "W", "W", "W", "C", "C", "C", "C", "W", "W", "W", "W", "C", "C", "C", "C", "W", "W", "W", "W", "W", "W", "W", "W", "W", "W", "W", "W", "C", "C", "C", "C", "W", "W", "W", "W", "C", "C", "C", "C", "W", "W", "W", "W", "W", "W", "W", "W", "Al", "Al", "Al", "Al", "Al", "Al", "Al", "Al", "Al", "Al", "Al", "Al", "Al", "Al", "Al", "Al", "Al", "Al", "Al", "Al", "Al", "Al", "Al", "Al", "Al", "Al", "Al", "Al", "Al", "Al", "Al", "Al", "Al", "Al", "Al", "Al", "Al", "Al", "Al", "Al", "Al", "Al", "Al", "Al", "Al", "Al", "Al", "Al", "Al", "Al", "Al", "Al", "Al", "Al", "Al", "Al", "Al", "Al", "Al", "Al"], "positions_angstrom": [[0.336, 6.706, 5.623], [-6.677, 6.706, 5.623], [-7.534, 11.707, 5.773], [-4.371, 4.711, 5.773], [-7.973, 8.263, 5.622], [-0.96, 8.263, 5.622], [0.563, 4.571, 5.5], [-6.449, 4.571, 5.5], [-1.43, 4.457, 6.158], [-4.593, 11.454, 6.158], [0.819, 2.601, 6.373], [-2.344, 9.598, 6.373], [-6.062, 12.998, 6.308], [-2.898, 6.001, 6.308], [-4.443, 9.376, 6.342], [-1.279, 2.38, 6.342], [-6.515, 9.366, 6.717], [-3.351, 2.369, 6.717], [-4.382, 7.369, 6.924], [2.631, 7.369, 6.924], [-8.5, 7.06, 7.44], [-1.487, 7.06, 7.44], [0.806, 5.139, 7.73], [-6.206, 5.139, 7.73], [-6.546, 11.927, 8.267], [-3.382, 4.931, 8.267], [-1.152, 3.022, 8.517], [-4.316, 10.019, 8.517], [-6.398, 9.852, 8.732], [-3.234, 2.855, 8.732], [2.195, 6.405, 8.719], [-4.818, 6.405, 8.719], [-8.479, 9.723, 8.983], [-1.467, 9.723, 8.983], [-6.231, 7.821, 9.302], [0.782, 7.821, 9.302], [0.277, 4.201, 9.532], [-2.887, 11.198, 9.532], [-8.317, 7.7, 9.532], [-1.305, 7.7, 9.532], [-0.224, 0.563, 9.736], [-3.394, 7.558, 9.755], [-1.204, 5.643, 10.048], [-8.212, 5.637, 10.048], [1.766, 5.317, 10.494], [-5.259, 5.314, 10.52], [-6.212, 10.524, 10.748], [-3.074, 3.529, 10.766], [-0.238, 3.154, 11.254], [-3.396, 10.158, 11.284], [-8.145, 8.298, 11.54], [-1.142, 8.308, 11.553], [-0.056, 1.101, 11.785], [-3.219, 8.094, 11.825], [-0.032, 3.76, 13.281], [-3.218, 10.725, 13.33], [-5.324, 7.942, 11.995], [1.685, 7.955, 11.976], [-6.194, 13.034, 12.179], [-3.032, 6.019, 12.179], [-6.696, 9.453, 12.51], [0.304, 9.464, 12.542], [1.902, 5.931, 12.516], [-5.125, 5.905, 12.538], [-0.19, 5.766, 12.586], [-7.24, 5.759, 12.67], [2.026, 3.901, 13.003], [-4.997, 3.898, 13.111], [-5.29, 10.584, 13.54], [-2.096, 3.59, 13.528], [0.112, 1.693, 13.82], [-3.068, 8.65, 13.889], [-8.07, 13.579, 14.482], [-10.332, 15.258, 14.17], [-3.321, 7.334, 16.225], [-5.117, 9.249, 15.809], [-5.297, 13.216, 14.749], [-8.134, 16.047, 15.778], [-10.0, 18.422, 15.563], [-1.663, 9.51, 15.979], [-3.249, 11.561, 15.281], [-5.167, 15.676, 16.199], [-9.904, 11.163, 15.287], [-11.952, 13.093, 14.651], [-1.324, 13.595, 14.481], [-7.272, 8.344, 14.183], [-7.088, 11.096, 15.511], [-8.95, 10.695, 18.078], [-10.702, 12.954, 17.205], [-3.084, 5.812, 18.306], [-4.672, 8.311, 18.296], [-6.152, 10.704, 18.122], [-7.791, 13.012, 17.239], [-9.268, 15.12, 18.137], [-1.823, 8.198, 18.305], [-3.32, 10.733, 18.044], [-4.839, 12.998, 17.44], [-6.499, 15.096, 18.344], [-11.724, 10.549, 18.125], [-0.538, 10.562, 18.125], [-1.901, 13.047, 17.261], [-7.385, 8.212, 18.251], [-8.838, 8.963, 20.527], [-10.361, 11.295, 20.527], [-2.989, 4.298, 20.527], [-4.511, 6.63, 20.527], [-6.034, 8.963, 20.527], [-7.556, 11.295, 20.527], [-9.078, 13.627, 20.527], [-1.706, 6.63, 20.527], [-3.228, 8.963, 20.527], [-4.751, 11.295, 20.527], [-6.273, 13.627, 20.527], [-7.795, 15.959, 20.527], [-0.423, 8.963, 20.527], [-1.946, 11.295, 20.527], [-3.468, 13.627, 20.527], [-8.998, 12.072, 22.83], [-10.52, 14.404, 22.83], [-3.149, 7.408, 22.83], [-4.671, 9.74, 22.83], [-6.193, 12.072, 22.83], [-7.715, 14.404, 22.83], [-9.237, 16.737, 22.83], [-1.866, 9.74, 22.83], [-3.388, 12.072, 22.83], [-4.91, 14.404, 22.83], [-10.281, 9.74, 22.83], [-11.803, 12.072, 22.83], [-0.583, 12.072, 22.83], [-5.954, 7.408, 22.83], [-7.476, 9.74, 22.83]]}, "structure_relaxed_by_DFT": {"cell_angstrom": [[3.849, 6.997, 0.0], [-10.176, 6.997, 0.0], [0.0, 0.0, 28.33]], "elements": ["W", "W", "W", "W", "C", "C", "C", "C", "W", "W", "W", "W", "C", "C", "C", "C", "W", "W", "W", "W", "W", "W", "W", "W", "W", "W", "W", "W", "C", "C", "C", "C", "W", "W", "W", "W", "C", "C", "C", "C", "W", "W", "W", "W", "W", "W", "W", "W", "W", "W", "W", "W", "C", "C", "C", "C", "W", "W", "W", "W", "C", "C", "C", "C", "W", "W", "W", "W", "W", "W", "W", "W", "Al", "Al", "Al", "Al", "Al", "Al", "Al", "Al", "Al", "Al", "Al", "Al", "Al", "Al", "Al", "Al", "Al", "Al", "Al", "Al", "Al", "Al", "Al", "Al", "Al", "Al", "Al", "Al", "Al", "Al", "Al", "Al", "Al", "Al", "Al", "Al", "Al", "Al", "Al", "Al", "Al", "Al", "Al", "Al", "Al", "Al", "Al", "Al", "Al", "Al", "Al", "Al", "Al", "Al", "Al", "Al", "Al", "Al", "Al", "Al"], "positions_angstrom": [[0.336, 6.706, 5.623], [-6.677, 6.706, 5.623], [-7.534, 11.707, 5.773], [-4.371, 4.711, 5.773], [-7.973, 8.263, 5.622], [-0.96, 8.263, 5.622], [0.563, 4.571, 5.5], [-6.449, 4.571, 5.5], [-1.43, 4.457, 6.158], [-4.593, 11.454, 6.158], [0.819, 2.601, 6.373], [-2.344, 9.598, 6.373], [-6.062, 12.998, 6.308], [-2.898, 6.001, 6.308], [-4.443, 9.376, 6.342], [-1.279, 2.38, 6.342], [-6.515, 9.366, 6.717], [-3.351, 2.369, 6.717], [-4.382, 7.369, 6.924], [2.631, 7.369, 6.924], [-8.5, 7.06, 7.44], [-1.487, 7.06, 7.44], [0.806, 5.139, 7.73], [-6.206, 5.139, 7.73], [-6.546, 11.927, 8.267], [-3.382, 4.931, 8.267], [-1.152, 3.022, 8.517], [-4.316, 10.019, 8.517], [-6.398, 9.852, 8.732], [-3.234, 2.855, 8.732], [2.195, 6.405, 8.719], [-4.818, 6.405, 8.719], [-8.479, 9.723, 8.983], [-1.467, 9.723, 8.983], [-6.231, 7.821, 9.302], [0.782, 7.821, 9.302], [0.277, 4.201, 9.532], [-2.887, 11.198, 9.532], [-8.317, 7.7, 9.532], [-1.305, 7.7, 9.532], [-0.226, 0.566, 9.73], [-3.393, 7.561, 9.746], [-1.177, 5.641, 10.069], [-8.187, 5.638, 10.08], [1.777, 5.312, 10.497], [-5.254, 5.316, 10.518], [-6.214, 10.54, 10.742], [-3.063, 3.546, 10.754], [-0.229, 3.155, 11.266], [-3.384, 10.161, 11.294], [-8.166, 8.29, 11.524], [-1.156, 8.297, 11.539], [-0.062, 1.102, 11.782], [-3.214, 8.104, 11.827], [-0.058, 3.765, 13.27], [-3.236, 10.746, 13.309], [-5.314, 7.976, 11.95], [1.684, 7.982, 11.946], [-6.219, 13.046, 12.212], [-3.048, 6.05, 12.215], [-6.703, 9.462, 12.478], [0.294, 9.478, 12.507], [1.868, 5.958, 12.507], [-5.152, 5.946, 12.512], [-0.226, 5.769, 12.553], [-7.273, 5.762, 12.636], [2.008, 3.897, 12.949], [-4.998, 3.919, 13.047], [-5.328, 10.601, 13.52], [-2.132, 3.592, 13.516], [0.136, 1.719, 13.791], [-3.028, 8.71, 13.872], [-8.084, 13.572, 14.484], [-10.346, 15.319, 14.163], [-3.317, 7.39, 16.188], [-5.119, 9.264, 15.783], [-5.359, 13.206, 14.774], [-8.098, 16.011, 15.729], [-10.001, 18.433, 15.564], [-1.702, 9.6, 15.995], [-3.263, 11.617, 15.254], [-5.114, 15.705, 16.155], [-9.938, 11.187, 15.276], [-11.951, 13.094, 14.661], [-1.293, 13.605, 14.457], [-7.267, 8.335, 14.13], [-7.15, 11.085, 15.498], [-8.931, 10.716, 18.049], [-10.61, 12.963, 17.202], [-3.044, 5.845, 18.242], [-4.645, 8.316, 18.276], [-6.148, 10.745, 18.122], [-7.697, 13.032, 17.243], [-9.237, 15.162, 18.107], [-1.784, 8.224, 18.274], [-3.309, 10.761, 18.053], [-4.806, 13.052, 17.472], [-6.471, 15.18, 18.302], [-11.72, 10.58, 18.1], [-0.526, 10.608, 18.131], [-1.85, 13.039, 17.248], [-7.345, 8.259, 18.203], [-8.833, 8.981, 20.478], [-10.356, 11.313, 20.478], [-2.984, 4.316, 20.478], [-4.506, 6.649, 20.478], [-6.028, 8.981, 20.478], [-7.55, 11.313, 20.478], [-9.073, 13.645, 20.478], [-1.701, 6.649, 20.478], [-3.223, 8.981, 20.478], [-4.746, 11.313, 20.478], [-6.268, 13.645, 20.478], [-7.79, 15.978, 20.478], [-0.418, 8.981, 20.478], [-1.94, 11.313, 20.478], [-3.463, 13.645, 20.478], [-8.993, 12.09, 22.781], [-10.515, 14.423, 22.781], [-3.144, 7.426, 22.781], [-4.666, 9.758, 22.781], [-6.188, 12.09, 22.781], [-7.71, 14.423, 22.781], [-9.232, 16.755, 22.781], [-1.861, 9.758, 22.781], [-3.383, 12.09, 22.781], [-4.905, 14.423, 22.781], [-10.276, 9.758, 22.781], [-11.798, 12.09, 22.781], [-0.578, 12.09, 22.781], [-5.949, 7.426, 22.781], [-7.471, 9.758, 22.781]]}, "work_of_adhesion_is_capped": "The calculated work to part is larger than the metal's own work of cohesion, so the work of adhesion is the latter. The work to part is the interface's, and a margin of under about 0.1 J/m² doesn't settle which would break first.", "notes_on_the_results": {"warnings": ["The first layer's atoms have moved sideways against one another by 0.9 Å in rms, so that layer has turned or rearranged under the rest of the film, and the results are for that structure. In PET-MAD this placing takes 3.02 J/m² to part, against a median of 2.90 for all 16.", "The first layer has been pulled out of shape. For 2 of its 15 Al, the nearest atom of the film's other layers is 3.85 to 4.08 Å away, against 2.78 Å as it was laid. Parting the film just behind that layer wasn't calculated.", "The ceramic's top, from which the height is taken, is at its highest W, and 0.31 Å above the bare face's. Of the atoms in its outer 1 Å, 6 of 7 W have risen by 0.10 to 0.31 Å and 6 of 6 C have sunk by 0.12 to 0.27 Å. The rest have kept their heights within 0.1 Å.", "Relaxed from where they part, the two sides would give 3.44 J/m². The work to part is less, since a side lies lower when it's relaxed as it was first made.", "In every placing that PET-MAD tried, some atom left its layer, so this interface is not abrupt.", "By PET-MAD's energies of known phases, these two would react, by 0.15 eV an atom. This is their contact before any new phase has grown."]}, "run_times": ["search of a film's placings with PET-MAD (132 atoms): 198 s on 16 vCPUs (AMD EPYC).", "r²SCAN+rVV10 relaxation of a slab, 6 runs (60 to 132 atoms): 66 to 718 s each on 16 vCPUs (Intel Xeon)."]}